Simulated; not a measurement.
{"formula": "Rb5KBr6", "space_group": "C2/m", "property": "effective masses", "method": {"name": "r²SCAN+rVV10 without spin–orbit coupling or phonons, as the bare bands' conductivity masses, averaged over each edge's carriers at 300 K", "program": "The DFT code and BoltzTraP2 26.3.1", "known_error": "We have no test on bands as narrow as its holes', whose masses depend strongly on the functional, and whose real carriers often hop as small polarons, while in our tests the electrons' masses of 12 semiconductors were 8% off HSE06's."}, "notes": ["A carrier's mass is the harmonic mean over directions.", "The distance to the next band is the least at one k-point, among the states within 0.1 eV of the edge.", "The remaining notes are on the crystal's structure and ground state.", "The gap of a halide in r²SCAN+rVV10 is typically 25 to 35% too narrow, by our tests."], "structure": {"cell": {"a": 8.326, "b": 14.419, "c": 8.324, "beta": 109.49}, "sites": [["Rb", "2a", 0, 0, 0], ["Rb", "4g", 0, 0.3314, 0], ["Rb", "4h", 0, 0.1662, 0.5], ["K", "2d", 0, 0.5, 0.5], ["Br", "4i", 0.2566, 0, 0.7465], ["Br", "8j", 0.2445, 0.3371, 0.7452]], "relaxed_in": "r²SCAN+rVV10", "starting_structure": "a calculated one from the Alexandria database"}, "values": {"electron_mass_mₑ": 0.39, "electron_density_of_states_mass_mₑ": 0.38, "effective_density_of_conduction_states_at_300_K_per_cm3": 5.9e+18, "conduction_bottom_at": "Γ", "distance_to_the_next_conduction_band_eV": 1.84, "hole_mass_mₑ": 3.2, "hole_masses_by_direction_mₑ": {"along b": 3.1, "at 4° from [101]": 3.1, "at 4° from [10−1]": 3.2}, "hole_density_of_states_mass_mₑ": 6.3, "effective_density_of_valence_states_at_300_K_per_cm3": 3.9e+20, "valence_top_at": "Γ", "distance_to_the_next_valence_band_eV": 0.0}, "ground_state": {"method": "r²SCAN+rVV10", "program": "dft", "energy_above_hull_meV_per_atom": 5, "magnetic_order": "none"}, "notes_on_the_results": {"notes": ["Three bands meet at the valence top, to within 5 meV."]}, "run_times": {"this_property": ["r²SCAN+rVV10 single point with band energies, 5 runs (12 atoms, 3×3×3 k-mesh): from 6 s (bands at 39 k-points) to 27 s (bands at 320 k-points) on 16 vCPUs, summing to 82 s.", "BoltzTraP2, band interpolation and Boltzmann transport (12 atoms, 14 bands, 538 irreducible k-points): 6 s on 4 vCPUs (Intel Xeon).", "Together these used 22 vCPU-minutes."]}}